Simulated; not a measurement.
{"formula": "Sb(N3)3", "space_group": "P-1", "property": "electric field gradients and quadrupole couplings", "method": {"name": "r²SCAN+rVV10", "program": "dft", "known_error": "In our tests on 74 crystals, 83 quadrupole couplings of various elements lay typically 10% from the measured ones, and within 25% four times in five, though small ones can be far off."}, "notes": ["The gradients are for atoms at rest. Vzz is the tensor's principal value of largest size. A coupling is the size of eQVzz/h, for the isotope's tabulated quadrupole moment Q (Stone, IAEA, INDC(NDS)-0833, 2021). A site's number counts its element's sites in the structure's order.", "Spin–orbit coupling is left out, which can move the gradients at and beside Sb. In our tests it moved some heavy elements' by next to nothing, and Bi's in Bi₂Se₃ by over half.", "The remaining notes are on the crystal's structure and ground state.", "r²SCAN makes azides too stable beside N₂. So an azide can seem stable though the real one would release energy by giving off N₂.", "In a crystal of molecules, the gap in r²SCAN+rVV10 was typically 35 to 45% narrower than by G₀W₀ in our tests."], "values": {"sites": {"Sb": {"Vzz_1e21_V_per_m2": -29.6, "asymmetry": 0.13, "Vzz_axis": "at 49° to its shortest bond (to N)", "isotope": "121Sb", "quadrupole_coupling_size_MHz": 389, "highest_NQR_line_MHz": 116}, "N1": {"Vzz_1e21_V_per_m2": 7.84, "asymmetry": 0.62, "isotope": "14N", "quadrupole_coupling_size_MHz": 3.87, "highest_NQR_line_MHz": 3.51}, "N2": {"Vzz_1e21_V_per_m2": 7.69, "asymmetry": 0.52, "isotope": "14N", "quadrupole_coupling_size_MHz": 3.8, "highest_NQR_line_MHz": 3.35}, "N3": {"Vzz_1e21_V_per_m2": -0.65, "asymmetry": 0.12, "isotope": "14N", "quadrupole_coupling_size_MHz": 0.323, "highest_NQR_line_MHz": 0.252}, "N4": {"Vzz_1e21_V_per_m2": 2.6, "asymmetry": 0.27, "isotope": "14N", "quadrupole_coupling_size_MHz": 1.29, "highest_NQR_line_MHz": 1.05}, "N5": {"Vzz_1e21_V_per_m2": 2.54, "asymmetry": 0.36, "isotope": "14N", "quadrupole_coupling_size_MHz": 1.25, "highest_NQR_line_MHz": 1.05}, "N6": {"Vzz_1e21_V_per_m2": -0.56, "asymmetry": 0.7, "isotope": "14N", "quadrupole_coupling_size_MHz": 0.277, "highest_NQR_line_MHz": 0.256}, "N7": {"Vzz_1e21_V_per_m2": -0.63, "asymmetry": 0.7, "isotope": "14N", "quadrupole_coupling_size_MHz": 0.313, "highest_NQR_line_MHz": 0.29}, "N8": {"Vzz_1e21_V_per_m2": 7.84, "asymmetry": 0.56, "isotope": "14N", "quadrupole_coupling_size_MHz": 3.87, "highest_NQR_line_MHz": 3.45}, "N9": {"Vzz_1e21_V_per_m2": 2.99, "asymmetry": 0.19, "isotope": "14N", "quadrupole_coupling_size_MHz": 1.48, "highest_NQR_line_MHz": 1.18}}}, "structure": {"cell": {"a": 6.537, "b": 6.851, "c": 6.912, "alpha": 83.31, "beta": 66.86, "gamma": 83.92}, "sites": [["Sb", "2i", 0.1714, 0.4487, 0.187], ["N", "2i", 0.1195, 0.3912, 0.845], ["N", "2i", 0.1309, 0.6526, 0.4235], ["N", "2i", 0.1947, 0.8176, 0.3612], ["N", "2i", 0.2, 0.9128, 0.8061], ["N", "2i", 0.2558, 0.9715, 0.3065], ["N", "2i", 0.269, 0.3383, 0.6846], ["N", "2i", 0.2837, 0.7919, 0.8822], ["N", "2i", 0.3774, 0.6615, 0.959], ["N", "2i", 0.4094, 0.288, 0.5366]], "relaxed_in": "r²SCAN+rVV10", "starting_structure": "a measured one from the Crystallography Open Database"}, "ground_state": {"method": "r²SCAN+rVV10", "program": "dft", "energy_above_hull_meV_per_atom": 613, "magnetic_order": "none"}, "notes_on_the_results": {"notes": ["By Löwdin's projections, Sb's p orbital along the axis of Vzz holds 0.78 electrons, and the two across it 0.55 each on average. These counts move charge from anions to cations, so they compare only between sites with like neighbours, and to about 0.03 electron. In our tests such counts followed large changes of a gradient, but not always those of about 10%."]}, "run_times": {"this_property": ["r²SCAN+rVV10 single point with electric field gradients (20 atoms, 150 k-points): 14 s on 16 vCPUs (AMD EPYC).", "r²SCAN+rVV10 single point (20 atoms, 150 k-points): 11 s on 16 vCPUs (AMD EPYC).", "Together these used 6.7 vCPU-minutes."]}}